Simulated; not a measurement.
{"formula": "Sr2CaWN4", "space_group": "Pmn2_1", "property": "electronic permittivity and Born charges", "method": {"name": "HSE06 perturbation theory, with the ions held, on the structure from r²SCAN", "program": "dft", "known_error": "In our tests of HSE06 on 19 crystals without moments, the electronic permittivity was typically 2% from the measured one, and at worst 35% too low."}, "notes": ["The indices and the reflectance, at normal incidence, hold well below the gap and above the vibrations, and the polarisability is by Clausius and Mossotti's relation. A single permittivity is a mean over directions, and the single index and the reflectance follow from the mean electronic permittivity. The principal indices are listed lowest first, and the birefringence is their spread.", "Tensors have x along a and y in the plane of a and b, and a Born tensor is that of the atom at its site's listed position, with a row for each direction of the field. An element's sites are numbered in the structure's order.", "The structure's stability wasn't tested in HSE06.", "The values leave out spin–orbit coupling.", "The remaining notes are on the crystal's structure and ground state.", "The gap in r²SCAN is typically 20 to 30% too narrow, by our tests."], "caution": "The crystal's structure or ground state is in some doubt; see the notes after the results.", "structure": {"cell": {"a": 7.669, "b": 6.862, "c": 5.637}, "sites": [["Sr", "4b", 0.2443, 0.1762, 0], ["Ca", "2a", 0, 0.3563, 0.4923], ["W", "2a", 0, 0.6703, 0.9682], ["N", "2a", 0, 0.4103, 0.0739], ["N", "2a", 0, 0.6605, 0.6416], ["N", "4b", 0.2099, 0.8042, 0.044]], "relaxed_in": "r²SCAN", "starting_structure": "a calculated one from the Alexandria database"}, "values": {"electronic_permittivity": 4.39, "refractive_index": 2.1, "principal_refractive_indices": [2.071, 2.102, 2.112], "birefringence": 0.041, "reflectance_below_the_gap": 0.125, "electronic_polarisability_Å3_per_formula_unit": 18.8, "electronic_permittivity_tensor": [[4.42, 0, 0], [0, 4.29, 0], [0, 0, 4.46]], "born_charges_e": [{"site": "Sr", "mean": 2.33, "tensor": [[2.12, 0.3, 0], [-0.14, 2.54, 0.09], [0.31, 0.26, 2.35]]}, {"site": "Ca", "mean": 2.33, "tensor": [[2.61, 0, 0], [0, 1.86, 0.06], [0, 0.5, 2.51]]}, {"site": "W", "mean": 3.19, "tensor": [[3.53, 0, 0], [0, 2.96, -0.21], [0, -0.1, 3.08]]}, {"site": "N1", "mean": -2.51, "tensor": [[-1.62, 0, 0], [0, -3.87, 0.65], [0, 0.92, -2.05]]}, {"site": "N2", "mean": -2.49, "tensor": [[-1.76, 0, 0], [0, -1.35, -0.08], [0, -0.14, -4.37]]}, {"site": "N3", "mean": -2.59, "tensor": [[-3.5, -1.19, -0.52], [-0.88, -2.34, -0.21], [-0.67, -0.39, -1.93]]}]}, "ground_state": {"method": "r²SCAN", "program": "dft", "energy_above_hull_meV_per_atom": 55, "magnetic_order": "none"}, "notes_on_the_results": {"notes": ["The remaining notes are on the crystal's structure and ground state.", "In a separate calculation of its elastic constants at 0 K, a strain lowered the structure's energy, so it came out mechanically unstable. These values are for it undistorted."]}, "run_times": {"this_property": ["HSE06 single point (16 atoms, 16 k-points): 29 s on 16 vCPUs (Intel Xeon).", "HSE06 DFPT permittivity and Born charges with their ground state (16 atoms, 16 k-points, further k-points of its own for the field's response): 79 s on 16 vCPUs (Intel Xeon).", "Together these used 29 vCPU-minutes."]}}